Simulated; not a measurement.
{"formula": "AgNO3", "space_group": "R3c", "property": "Raman spectrum", "method": {"name": "harmonic modes at Γ, from force constants, Born charges and Raman tensors by perturbation theory in r²SCAN, with Placzek's formula for a powder's areas at 532 nm and 300 K, off resonance", "program": "The DFT code, with our own scripts for the modes, their symmetries and their areas", "known_error": "In our tests on 40 insulators, half of 110 measured Raman lines were met within 1.4%, and nine in ten within 7%; the line of largest area was the one that is measured strongest in 8 of 10 crystals (whose spectra we took from memory), and no efficiency was set against a measured one."}, "notes": ["Strongest means of largest area. Widths aren't calculated, and a narrow line may stand taller.", "Only a few kinds of bond are examined in naming a mode's motion, so it may also stretch others.", "Stability away from Γ wasn't calculated.", "The remaining notes are on the crystal's structure and ground state.", "r²SCAN puts Cu's and Ag's filled d levels too high, so such a compound's gap is typically 0.8 to 1.5 eV too narrow, and can close."], "caution": "Some of these results are doubtful; see the notes after them.", "values": {"lines_allowed_by_symmetry": 13, "strongest_line_cm-1": 1055, "strongest_line_percent_of_area": 44, "strongest_line_efficiency_1e-9_per_cm_per_sr": 1100, "total_efficiency_1e-9_per_cm_per_sr": 2400, "lines": [{"frequency_cm-1": 59, "symmetry": "E", "area_percent_of_strongest": 6, "kinetic_energy_and_motion": "Ag 64%, O 29%"}, {"frequency_cm-1": 60, "symmetry": "A1", "area_percent_of_strongest": 66, "kinetic_energy_and_motion": "O 59%, Ag 30%"}, {"frequency_cm-1": 95, "symmetry": "E", "area_percent_of_strongest": 5, "kinetic_energy_and_motion": "O 70%, Ag 22%"}, {"frequency_cm-1": 126, "symmetry": "E", "area_percent_of_strongest": "<1", "kinetic_energy_and_motion": "O 53%, Ag 35%; shifts NO₃ groups"}, {"frequency_cm-1": 175, "symmetry": "E", "area_percent_of_strongest": 12, "kinetic_energy_and_motion": "O 88%; turns NO₃ groups"}, {"frequency_cm-1": 191, "symmetry": "E", "area_percent_of_strongest": 26, "kinetic_energy_and_motion": "O 89%; turns NO₃ groups"}, {"frequency_cm-1": 198, "symmetry": "A1", "area_percent_of_strongest": 2, "kinetic_energy_and_motion": "O 90%; turns NO₃ groups"}, {"frequency_cm-1": 718, "symmetry": "E", "area_percent_of_strongest": 7, "kinetic_energy_and_motion": "O 94%; bends NO₃ groups"}, {"frequency_cm-1": 722, "symmetry": "E", "area_percent_of_strongest": "<1", "kinetic_energy_and_motion": "O 94%; bends NO₃ groups"}, {"frequency_cm-1": 785, "symmetry": "A1", "area_percent_of_strongest": "<1", "kinetic_energy_and_motion": "N 77%, O 23%; bends NO₃ groups"}, {"frequency_cm-1": 1055, "symmetry": "A1", "area_percent_of_strongest": 100, "kinetic_energy_and_motion": "O 100%; stretches N–O symmetrically"}, {"frequency_cm-1": 1316, "symmetry": "E", "area_percent_of_strongest": "<1", "kinetic_energy_and_motion": "N 72%, O 28%; stretches N–O antisymmetrically"}, {"frequency_cm-1": 1342, "symmetry": "E", "area_percent_of_strongest": 1, "kinetic_energy_and_motion": "N 73%, O 27%; stretches N–O antisymmetrically"}], "optical_modes_by_where_symmetry_allows_them": {"Raman and infrared": "4A1 + 9E", "neither Raman nor infrared": "5A2"}, "mean_electronic_permittivity": 3.42}, "structure": {"cell": {"a": 5.155, "c": 16.388}, "sites": [["Ag", "6a", 0, 0, 0], ["N", "6a", 0, 0, 0.2246], ["O", "18b", 0.1263, 0.3981, 0.3907]], "relaxed_in": "r²SCAN", "starting_structure": "a calculated one from the Materials Project"}, "ground_state": {"method": "r²SCAN", "program": "dft", "energy_above_hull_meV_per_atom": 0, "magnetic_order": "none"}, "notes_on_the_results": {"notes": ["The line at 60 cm⁻¹ is 66% as strong as the strongest, so the calculation's error could make them change places.", "In the vibration at 1055 cm⁻¹, with the largest move of an atom taken as 0.1 Å, the first-order changes of length include +0.10 Å for N–O (1.26 Å long) and −0.06 to −0.04 Å for Ag–O (2.41 to 2.55 Å long, and changing most at 2.55).", "With a least direct gap of only 2.39 eV in r²SCAN, the Raman strengths are rough, and in our test a gap of 1.2 eV gave ZnO the wrong strongest line. They grow fast as a gap narrows, so any error in the gap shows in them, and a laser of 2.33 eV that is near the real gap, or above it, gives other strengths, by resonance.", "Polar modes are given at their transverse frequencies, with only the Raman area that is scattered within about 15 cm⁻¹ of those. Their longitudinal and oblique waves scatter at other frequencies, up to 1420 cm⁻¹, and are left out of the lines, the total and the shares."]}, "run_times": {"this_property": ["r²SCAN DFPT Γ-point phonons, permittivity and Born charges with their ground state (10 atoms, 128 k-points, further k-points of its own for the field's response): 27 s on 4 vCPUs (AMD EPYC 9R45).", "r²SCAN DFPT Raman tensors and χ⁽²⁾ with their ground state (10 atoms, 5×5×5 k-mesh, further k-points of its own for the field's response): 60 s on 16 vCPUs (AMD EPYC).", "Together these used 18 vCPU-minutes."]}}